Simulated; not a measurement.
{"formula": "Ni8Al2Si", "space_group": "C2/m", "property": "orbital make-up of the electronic states", "method": {"name": "r²SCAN, with Löwdin's projections of the states", "program": "our DFT code", "known_error": "In our tests on 61 crystals, our DFT code and VASP agreed within 0.05 eV on a centre and 1 point on a share nine times in ten, but another choice of orbitals often changes a share by 10 to 60% of itself, and typically moves a centre by 0.1 eV, or by 0.3 for an early metal's d and 0.7 for a metal's p."}, "notes": ["Our DFT code projects the states on free atoms' orbitals, made orthogonal by Löwdin's method, and our own script averages over energy, so counts and shares are approximate.", "A shell's centre is the mean energy of the middle 80% of its filled states, over all its element's atoms, and its marks are the means around their 10% and 90% points. Its count includes its share of the bonds, so a formally empty shell has one too.", "Energies are from the Fermi level, and states are counted down to −12 eV, or −17 for Al 3p and Si 3p. A shell may have gaps between its marks, so its centre is a mean and needn't be a level. Weight in a distant band can pull a mark far out, and the centre too.", "Densities of states are of both spins, and are converged to about 5%, except beside narrow peaks and in dips. Those at the Fermi level are averaged over about 0.1 eV, so beside a steep edge they take in its tail.", "The rest of the states lies in shells that aren't named, such as most elements' outer s, or in no orbital, as between the atoms. Most metals' empty p shells aren't projected on, so their neighbours' counts and shares take in part of that weight."], "structure": {"cell": {"a": 12.52, "b": 3.641, "c": 5.447, "beta": 105.02}, "sites": [["Ni", "4i", 0.0905, 0, 0.4488], ["Ni", "4i", 0.1736, 0, 0.9145], ["Ni", "4i", 0.3564, 0, 0.8113], ["Ni", "4i", 0.462, 0, 0.2672], ["Al", "4i", 0.2815, 0, 0.3468], ["Si", "2a", 0, 0, 0]], "relaxed_in": "r²SCAN", "starting_structure": "a calculated one from the Alexandria database"}, "values": {"filled_shells": {"Ni 3d": {"electrons_per_atom": 8.9, "centre_eV": -2.02, "lower_mark_eV": -3.9, "upper_mark_eV": -0.6}, "Al 3p": {"electrons_per_atom": 2.5, "centre_eV": -4.35, "lower_mark_eV": -7.8, "upper_mark_eV": -1.5}, "Si 3p": {"electrons_per_atom": 3.1, "centre_eV": -4.91, "lower_mark_eV": -7.2, "upper_mark_eV": -2.0}}, "states_at_the_fermi_level_per_eV_per_atom": 0.77, "mean_states_per_eV_per_atom_in_ranges_from_the_fermi_level": {"−1.5 to 0 eV": 1.77, "−0.3 to 0 eV": 1.09, "0 to 0.3 eV": 0.63, "0 to 1.5 eV": 0.42}, "shares_at_the_fermi_level_percent": {"Ni 3d": 81, "Al 3p": 6, "Si 3p": 3, "the rest": 10}, "states_at_the_fermi_level_per_eV_per_atom_of_its_element": {"Ni 3d": 0.86, "Al 3p": 0.26, "Si 3p": 0.28}}, "ground_state": {"method": "r²SCAN", "program": "our DFT code", "energy_above_hull_meV_per_atom": 77, "magnetic_order": "none"}, "notes_on_the_results": {"notes": ["Within 1.5 eV of the Fermi level the density of states, per eV and atom and averaged over about 0.1 eV, is highest (2.54) at −1.10 eV. Within 1.5 eV of the Fermi level it is lowest (0.26) at the upper end of that range."]}, "run_times": {"this_property": ["Our DFT code, r²SCAN single point with density of states (11 atoms, 700 k-points, 4,693-point k-mesh for the density of states): 78 s on 16 vCPUs (AMD EPYC)."]}}